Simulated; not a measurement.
{"formula": "YIr2", "space_group": "Fd-3m", "property": "relaxed structure and ground state", "method": {"name": "vdW-DF2", "program": "VASP 6.6.1", "in_general": "The crystal is relaxed with density functional theory in VASP, a plane-wave PAW code, using vdW-DF2, a nonlocal van der Waals functional, with spin. DFT starts from a learned potential's guess (PET-MAD or PET-OMat) where that lies near the starting structure, and from the starting structure too where the guess goes far. A few collinear magnetic orders are tried wherever a moment survives, and the relaxation keeps the starting symmetry unless such an order lowers it. All this is at 0 K, for perfectly ordered crystals, without zero-point energy, spin–orbit coupling or a Hubbard U. VASP gives the energies, forces and stresses, and our own optimiser moves the atoms and the cell, with the stress corrected for the finite cutoff."}, "structure": {"origin_choice": 2, "cell": {"a": 7.771}, "sites": [["Y", "8a", 0.125, 0.125, 0.125], ["Ir", "16d", 0.5, 0.5, 0.5]], "relaxed_in": "vdW-DF2", "starting_structure": "a measured one from the Crystallography Open Database", "before_relaxation": {"space_group": "Fd-3m", "origin_choice": 2, "cell": {"a": 7.5}, "sites": [["Y", "8a", 0.125, 0.125, 0.125], ["Ir", "16d", 0.5, 0.5, 0.5]]}}, "values": {"volume_Å3_per_atom": 19.56, "density_g_per_cm3": 13.4, "formation_energy_eV_per_atom": -0.91, "band_gap_eV": 0.0, "magnetic_order": "none"}, "measured": ["Measured at an unlisted temperature: a = 7.500 Å (Compton and Matthias, Acta Crystallographica 12, 651, 1959; COD 2310885). The relaxed volume is 11.2% larger."], "notes_on_the_results": {"notes": ["Relaxed YIr₂: space group Fd-3m, 6 atoms in the primitive cell, 19.56 Å³ per atom, 13.40 g/cm³", "Neighbours: Y has 12 Ir at 3.22 Å and 4 Y at 3.37 Å. Ir has 6 Ir at 2.75 Å and 6 Y at 3.22 Å [icosahedron].", "Formation energy: −0.910 eV per atom, from hcp Y (space group P6_3/mmc) and fcc Ir (space group Fm-3m).", "Magnetism: no moments. No lower state came from starting with parallel or opposed spins.", "Band gap (vdW-DF2): none, so it is a metal. The density of states at the Fermi level, averaged over about 0.1 eV, is 0.54 per eV per atom."]}, "run_times": {"this_calculation": ["VASP, vdW-DF2 single point, 9 runs (6 atoms): from 25 s (6×6×6 k-mesh, light settings) to 4.2 min (6×6×6 k-mesh, spin-polarised, light settings) on 16 vCPUs, summing to 11 min.", "The learned potential PET-OMat, finite-difference Hessian to precondition DFT's relaxation (6 atoms): 13 s on 4 vCPUs (AMD EPYC).", "VASP, vdW-DF2 relaxation (6 atoms, 6×6×6 k-mesh, 3 steps): 2.8 min on 16 vCPUs (AMD EPYC).", "VASP, vdW-DF2 single point with band energies (6 atoms, 7×7×7 k-mesh, bands at 45 k-points): 68 s on 16 vCPUs (AMD EPYC).", "Together these used 4.1 vCPU-hours."]}}